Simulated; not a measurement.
{"formula": "CaTc2O8", "space_group": "P-3m1", "property": "refractive index and optical absorption", "method": {"name": "r²SCAN+rVV10 by independent particles, moved to HSE06's gap, without excitons, local fields, phonons or spin–orbit coupling", "program": "dft", "known_error": "In our tests on 54 crystals with direct gaps over 1.2 eV, it missed the refractive index measured below the gap by 3% on average, while Abbe numbers were about a quarter too high, and absorption near the edge was often only half the measured."}, "notes": ["Local fields would lower the index and the absorption most for light polarised perpendicular to its layers. In our tests on four layered semiconductors, that index less the one within the layers was 0.2 to 0.6 too high, so a large birefringence may be half the real one, and a small one many times too small or of the wrong sign.", "The onsets share the error of HSE06's gap. In our tests on 35 oxides of early transition metals to which it gave over 4 eV, HSE06's gap was always wider than the measured one, mostly an edge of absorption, by 1.0 eV on average.", "The remaining notes are on the crystal's structure and ground state.", "The gap in r²SCAN+rVV10 is typically 20 to 30% too narrow, by our tests."], "caution": "The crystal's structure or ground state is in some doubt; see the notes after the results.", "values": {"refractive_index_at_long_wavelengths": 2.03, "electronic_permittivity": 4.12, "refractive_index_at_589_nm": 2.1, "refractive_index_at_589_nm_by_polarisation": {"across c": 2.1, "along c": 2.11}, "birefringence_at_long_wavelengths": 0.008, "birefringence_at_589_nm": 0.011, "abbe_number": 21, "onset_of_direct_absorption_at_1_per_μm_eV": 4.61, "onset_above_band_gap_eV": 0.06, "onset_of_direct_absorption_at_10_per_μm_eV": 4.7, "direct_absorption_at_589_nm_per_μm": 0, "efficiency_of_an_ideal_solar_cell_0.5_μm_thick_by_direct_absorption_percent": 0.0}, "structure": {"cell": {"a": 6.28, "c": 4.939}, "sites": [["Ca", "1a", 0, 0, 0], ["Tc", "2d", "1/3", "2/3", 0.3505], ["O", "2d", "1/3", "2/3", 0.6928], ["O", "6i", 0.183, 0.817, 0.2438]], "relaxed_in": "r²SCAN+rVV10", "starting_structure": "a calculated one from the Open Quantum Materials Database"}, "ground_state": {"method": "r²SCAN+rVV10", "program": "dft", "energy_above_hull_meV_per_atom": 11, "magnetic_order": "none"}, "notes_on_the_results": {"notes": ["Every transition is moved up by 1.04 eV, which makes the least direct gap 4.61 eV, as in HSE06. The band gap in HSE06 is 4.55 eV, and without phonons nothing is absorbed between the two.", "The transition across r²SCAN+rVV10's least direct gap, at A, is weak: its Kane energy 2|p|²/m is 0.86 eV, as a mean over polarisations (0.50 across c and 1.6 along c). Several states lie at each end, and the Kane energy is summed over those at one end. The first transition at that point whose mean Kane energy is 1 eV or more lies 0.27 eV higher. But absorption is strong just above that gap, so the transition across the least direct gap doesn't describe the edge.", "Up to 12 eV, the mean ε₂, smoothed by 0.1 eV, has peaks of 11 at 5.5 eV, 4.1 at 7.6 eV, 7.8 at 9.0 eV and 4.2 at 11.0 eV.", "The remaining notes are on the crystal's structure and ground state.", "The crystal's relaxation began in space group P-3 with 11 atoms in the primitive cell, and ended within 0.03 Å of the higher symmetry of space group P-3m1.", "The crystal lies 11 meV per atom above another structure of this formula, one built by analogy with a form of SrTc₂O₈, in space group R-3."]}, "run_times": {"this_property": ["HSE06 single point with band energies (11 atoms, 36 k-points, bands at 3 k-points): 16 s on 16 vCPUs (Intel Xeon).", "r²SCAN+rVV10 single point with independent-particle optics (11 atoms, 150 k-points, 95 bands, k·p interpolation between the k-points): 46 s on 4 vCPUs (Intel Xeon).", "r²SCAN+rVV10 single point with independent-particle optics (11 atoms, 150 k-points, 1 k-point for the optics, 36 empty bands): 26 s on 4 vCPUs (Intel Xeon).", "Together these used 9.1 vCPU-minutes."]}}